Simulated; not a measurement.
{"formula": "AgAlO2", "space_group": "R-3m", "property": "Seebeck coefficient against doping and temperature", "of": {"carriers": "holes"}, "method": {"name": "Boltzmann equation at a constant relaxation time, on HSE06's bands with spin–orbit coupling, as our own script fitted them to its levels and r²SCAN's", "program": "The DFT code and BoltzTraP2 26.3.1", "known_error": "In our only tests with gaps over 1 eV in r²SCAN, on three oxides and TiCoSb, whose gaps reach 2.2 eV, it fell short of all 14 measured coefficients, typically by a third."}, "notes": ["BoltzTraP2 interpolated the bands from 565 k-points that symmetry leaves distinct, and misses further points near the edges by about 1 meV.", "Each mass is that of one parabolic band with as many holes and the same conductivity or Seebeck coefficient.", "The values without an axis are for grains of all orientations side by side.", "While one sign of carrier conducts, the coefficient depends on how the relaxation time changes with energy, and not on its length. The second set of values has scattering in proportion to the density of states, which in doped crystals missed measurements by more, nearly always falling short, and sometimes had the wrong sign.", "Doping only moves the Fermi level in the static crystal's bands, which is crude at 10²¹ per cm³. Phonon drag and polarons are left out, and whether the crystal can be so doped or so heated isn't calculated.", "The remaining notes are on the crystal's structure and ground state.", "r²SCAN puts Cu's and Ag's filled d levels too high, so such a compound's gap is typically 0.8 to 1.5 eV too narrow, and can close."], "caution": "Some of these results are doubtful; see the notes after them.", "structure": {"cell": {"a": 2.88, "c": 18.39}, "sites": [["Ag", "3a", 0, 0, 0], ["Al", "3b", 0, 0, 0.5], ["O", "6c", 0, 0, 0.1148]], "relaxed_in": "r²SCAN", "starting_structure": "a calculated one from the Materials Cloud three-dimensional crystals database, as copied in the data set Massive Atomic Diversity"}, "values": {"net_doping_per_cm3": [1e+18, 1e+19, 1e+20, 1e+21], "seebeck_coefficient_microvolt_per_K": {"300 K": [754, 556, 358, 166], "600 K": [817, 619, 421, 223], "900 K": [849, 651, 453, 254]}, "seebeck_coefficient_with_scattering_by_density_of_states_microvolt_per_K": {"300 K": [728, 530, 334, 156], "600 K": [816, 618, 420, 227], "900 K": [865, 667, 469, 274]}, "seebeck_coefficient_by_axis_microvolt_per_K": {"a": {"300 K": [755, 557, 359, 168], "600 K": [822, 624, 425, 228], "900 K": [856, 658, 459, 261]}, "c": {"300 K": [750, 552, 354, 161], "600 K": [806, 608, 409, 210], "900 K": [832, 633, 435, 235]}}, "conductivity_over_relaxation_time_1e18_per_ohm_m_s": {"300 K": [0.023, 0.23, 2.3, 22], "600 K": [0.021, 0.21, 2.1, 20], "900 K": [0.02, 0.2, 2.0, 19]}, "conductivity_over_relaxation_time_by_axis_1e18_per_ohm_m_s": {"a": {"300 K": [0.024, 0.24, 2.3, 23], "600 K": [0.022, 0.22, 2.2, 22], "900 K": [0.021, 0.21, 2.1, 21]}, "c": {"300 K": [0.021, 0.21, 2.1, 20], "600 K": [0.018, 0.18, 1.8, 17], "900 K": [0.016, 0.16, 1.6, 15]}}, "fermi_level_below_the_valence_band_top_eV": {"300 K": [-0.17, -0.11, -0.05, 0.03], "600 K": [-0.38, -0.26, -0.14, -0.01], "900 K": [-0.61, -0.43, -0.25, -0.06]}, "conductivity_mass_in_electron_masses": {"300 K": [1.2, 1.2, 1.2, 1.3], "600 K": [1.4, 1.4, 1.4, 1.4], "900 K": [1.4, 1.4, 1.4, 1.5]}, "seebeck_mass_in_electron_masses": {"300 K": [7.5, 7.5, 7.5, 7.1], "600 K": [6.1, 6.1, 6.1, 5.9], "900 K": [5.2, 5.2, 5.2, 5.0]}, "highest_power_factor_over_relaxation_time_1e10_W_per_m_K2_s": {"300 K": 59, "600 K": 100, "900 K": 130}, "doping_at_that_power_factor_per_cm3": {"300 K": 1e+21, "600 K": 1e+21, "900 K": 1e+21}, "seebeck_coefficient_at_that_power_factor_microvolt_per_K": {"300 K": 166, "600 K": 223, "900 K": 254}, "gap_of_these_bands_eV": 2.79}, "ground_state": {"method": "r²SCAN", "program": "dft", "energy_above_hull_meV_per_atom": 0, "magnetic_order": "none"}, "notes_on_the_results": {"notes": ["The bands are r²SCAN's, corrected by a fit to HSE06's own levels at 64 k-points. Near the edges the fit misses a point that is left out of it by about 1 meV, on average.", "The bands have a gap of 2.80 eV, against a gap of 1.85 eV in r²SCAN with spin–orbit coupling.", "Within 0.3 eV of their top, the valence bands have maxima at the zone-boundary point k = (0, 0.5, 1) (3 valleys). Here k is in the reciprocal axes of the conventional cell. Valleys with a barrier of under 15 meV between them count as one.", "The highest power factor is sought among the dopings of 10¹⁷ to 10²¹ per cm³ that give the coefficient the carriers' own sign, and leave the Fermi level within 0.5 eV of the gap. At 300, 600 and 900 K it is still rising at one of those limits."]}, "run_times": {"this_property": ["r²SCAN+SOC single point with band energies, 4 runs (4 atoms, 256 k-points): from 12 s (bands at 16 k-points) to 31 s (bands at 186 k-points) on 4 vCPUs, summing to 76 s.", "r²SCAN+SOC single point with band energies (4 atoms, 256 k-points, bands at 265 k-points): 6 s on 16 vCPUs (AMD EPYC).", "Gaussian-process model of a hybrid's correction to the bands, 3 runs: 1 to 2 s each on 4 vCPUs (Intel Xeon), summing to 4 s.", "HSE06+SOC single point with band energies, 2 runs (4 atoms, 121 k-points, light settings): 2.6 min (bands at 20 k-points) and 2.6 min (bands at 28 k-points) on 16 vCPUs (Intel Xeon).", "BoltzTraP2, band interpolation and Boltzmann transport (4 atoms, 2 bands, 565 irreducible k-points): 11 s on 4 vCPUs (Intel Xeon).", "BoltzTraP2, band interpolation and search for valleys (4 atoms, 2 bands, 565 irreducible k-points): 11 s on 4 vCPUs (Intel Xeon).", "Together these used 91 vCPU-minutes."]}}